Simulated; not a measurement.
{"formula": "Ti3TaCo2", "space_group": "P4/mmm", "property": "magnetic moments under pressure", "method": {"name": "r²SCAN, from cells of slightly less and more volume with the shape and atoms relaxed, at 0 K", "program": "dft", "known_error": "In our tests of r²SCAN on three strongly magnetic metals, the net moment's fall with pressure was within 12% of the measured one in two of them, but three times too small in YFe₂, and in 29 crystals whose d ln m/d ln V was 1 or more, another meta-GGA found no magnetic order in half, and typically differed by a factor of two in the rest."}, "notes": ["The values leave out spin–orbit coupling.", "The remaining notes are on the crystal's structure and ground state.", "r²SCAN puts the magnetic metals Cr, Fe and Co too low in energy beside many of their compounds, so one that has been made can seem unstable, most of all where that element is among its competing phases.", "r²SCAN can give a metal moments that are too large, or that the real one lacks, and can choose the wrong order."], "caution": "The crystal's structure or ground state is in some doubt; see the notes after the results.", "values": {"log_moment_slope_with_log_volume": 1.83, "hydrostatic_bulk_modulus_GPa": 159}, "structure": {"cell": {"a": 2.984, "c": 9.944}, "sites": [["Ti", "1a", 0, 0, 0], ["Ti", "2g", 0, 0, 0.3023], ["Ta", "1d", 0.5, 0.5, 0.5], ["Co", "2h", 0.5, 0.5, 0.1513]], "relaxed_in": "r²SCAN", "starting_structure": "a calculated one from the Alexandria database"}, "ground_state": {"method": "r²SCAN", "program": "dft", "energy_above_hull_meV_per_atom": 27, "magnetic_order": "ferromagnetic", "kind_of_order_is_decided_in_this_method": false}, "notes_on_the_results": {"notes": ["With 2% less and more volume (steps of 0.02 in ln V), and the shape and atoms relaxed, in the same magnetic order, the pressure changes by +3.30 and −3.05 GPa, which is a bulk modulus of 159 GPa. Each 1% of volume changes a by 0.31% and c by 0.39%.", "The integral of the spin density's size, which is 0.67 μB per atom, changes by −3.63% when squeezed and by +3.68% when stretched, so d ln m/d ln V is 1.83. The net moment changes by −0.015 and +0.010 μB per formula unit.", "The remaining notes are on the crystal's structure and ground state.", "The magnetic order is undecided, since the lowest states are too close to rank with confidence."]}, "run_times": {"this_property": ["r²SCAN relaxation in a fixed cell, 5 runs (6 atoms, 972 k-points, spin-polarised): from 10 s (2 steps) to 24 s (3 steps) on 16 vCPUs (AMD EPYC), summing to 79 s."]}}